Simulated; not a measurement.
{"formula": "CaMgIr", "space_group": "Pnma", "property": "Bader charges", "method": {"name": "r²SCAN, with Bader's analysis of the density", "program": "our DFT code", "known_error": "In our tests on over 100 crystals, our DFT code's and VASP's mean charges of an element differed by 0.01 e in the median, and by about 0.3 e at most, in perchlorates, where our DFT code's match a calculation with all the electrons."}, "notes": ["A Bader charge is not an oxidation state: in a salt it's usually smaller, and in an alloy it also counts how the atoms share the space.", "Our own script averages the atoms' charges, and gives any maximum of the density on a bond between two like atoms of a non-metal or metalloid to those atoms.", "Electrons between the atoms, as in an electride, count as an atom's unless the density has a maximum there.", "The values leave out spin–orbit coupling."], "values": {"mean_charges_e": {"Ca": 1.31, "Mg": 1.47, "Ir": -2.78}, "mean_basin_volumes_Å3": {"Ca": 13.8, "Mg": 6.9, "Ir": 41.4}}, "structure": {"cell": {"a": 7.177, "b": 4.171, "c": 8.297}, "sites": [["Ca", "4c", 0.0285, 0.25, 0.1729], ["Mg", "4c", 0.1387, 0.25, 0.5589], ["Ir", "4c", 0.2708, 0.25, 0.8699]], "relaxed_in": "r²SCAN", "starting_structure": "a calculated one from the Alexandria database"}, "ground_state": {"method": "r²SCAN", "program": "our DFT code", "energy_above_hull_meV_per_atom": 63, "magnetic_order": "none"}, "run_times": {"this_property": ["Our DFT code, r²SCAN single point with Bader charges (12 atoms, 360 k-points): 11 s on 16 vCPUs (AMD EPYC)."]}}